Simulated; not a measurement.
{"formula": "Lu3TaO7", "space_group": "P-1", "property": "spin–orbit splittings at the band edges", "method": {"name": "r²SCAN with spin–orbit coupling", "program": "dft", "known_error": "In our tests on 11 semiconductors with no atom heavier than tellurium, r²SCAN's split-off energies were typically 5% under the measured ones (in Carrier and Wei, arXiv:cond-mat/0403409), while its gaps are usually too narrow, and its spin splittings have had only one test against measurement (Sakano et al., arXiv:1205.3005)."}, "notes": ["The bands, and so the gap, were made self-consistent with spin–orbit coupling, with no atom moved.", "The crystal has an inversion, which with time reversal keeps every level twofold, so no band's spins are split.", "r²SCAN puts lutetium's filled 4f level too high, so it may form the valence top here or mix into it, where a real crystal's doesn't.", "The remaining notes are on the crystal's structure and ground state.", "In a wide-gap oxide of Ti, V, Nb, Ta, Mo or W, the gap in r²SCAN is typically 0 to 15% below the measured edge of absorption, by our tests.", "With spin–orbit coupling a gap in r²SCAN is usually too narrow, so it needn't be nearer the real one than the gap without."], "structure": {"cell": {"a": 6.235, "b": 6.353, "c": 7.437, "alpha": 73.27, "beta": 89.65, "gamma": 82.18}, "sites": [["Lu", "2i", 0.2647, 0.4613, 0.3851], ["Lu", "2i", 0.2681, 0.4525, 0.8939], ["Lu", "2i", 0.4549, 0.9926, 0.7492], ["Ta", "1a", 0, 0, 0], ["Ta", "1b", 0, 0, 0.5], ["O", "2i", 0.0734, 0.6635, 0.1096], ["O", "2i", 0.0797, 0.6753, 0.5471], ["O", "2i", 0.095, 0.9513, 0.7629], ["O", "2i", 0.2939, 0.0684, 0.0204], ["O", "2i", 0.2944, 0.0735, 0.4465], ["O", "2i", 0.4448, 0.3457, 0.6659], ["O", "2i", 0.463, 0.3605, 0.1593]], "relaxed_in": "r²SCAN", "starting_structure": "a guess, made by putting other elements into another crystal's structure, and relaxing or resizing it with learned potentials"}, "values": {"r²SCAN_gap_without_the_coupling_eV": 3.8, "r²SCAN_gap_with_the_coupling_eV": 3.63, "valence_top_at": "Γ", "conduction_bottom_at": "Γ", "valence_spin_splitting_meV": 0, "valence_spin_splitting_coefficient_α_eV_Å": 0, "conduction_spin_splitting_meV": 0, "conduction_spin_splitting_coefficient_α_eV_Å": 0}, "ground_state": {"method": "r²SCAN", "program": "dft", "energy_above_hull_meV_per_atom": 8, "magnetic_order": "none"}, "notes_on_the_results": {"notes": ["Without the coupling, neither edge is a threefold level that lies clear of the other bands, so no split-off energy is given."]}, "run_times": {"this_property": ["r²SCAN+SOC single point with band energies (22 atoms, 36 k-points, with a search for the band edges over many further k-points): 30 s on 16 vCPUs (AMD EPYC)."]}}